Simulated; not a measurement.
{"formula": "Y2PtZn", "space_group": "Fm-3m", "property": "Bader charges", "method": {"name": "r²SCAN, with Bader's analysis of the density", "program": "our DFT code", "known_error": "In our tests on over 100 crystals, our DFT code's and VASP's mean charges of an element differed by 0.01 e in the median, and by about 0.3 e at most, in perchlorates, where our DFT code's match a calculation with all the electrons."}, "notes": ["A Bader charge is not an oxidation state: in a salt it's usually smaller, and in an alloy it also counts how the atoms share the space.", "Our own script averages the atoms' charges, and gives any maximum of the density on a bond between two like atoms of a non-metal or metalloid to those atoms.", "Electrons between the atoms, as in an electride, count as an atom's unless the density has a maximum there.", "The values leave out spin–orbit coupling."], "caution": "The crystal's structure or ground state is in some doubt; see the notes after the results.", "values": {"mean_charges_e": {"Y": 1.64, "Pt": -2.32, "Zn": -0.97}, "mean_basin_volumes_Å3": {"Y": 15.7, "Pt": 32.5, "Zn": 22.9}}, "structure": {"cell": {"a": 7.027}, "sites": [["Y", "8c", 0.25, 0.25, 0.25], ["Pt", "4a", 0, 0, 0], ["Zn", "4b", 0.5, 0.5, 0.5]], "relaxed_in": "r²SCAN", "starting_structure": "a calculated one from the Alexandria database"}, "ground_state": {"method": "r²SCAN", "program": "our DFT code", "energy_above_hull_meV_per_atom": 41, "magnetic_order": "none"}, "notes_on_the_results": {"notes": ["The remaining notes are on the crystal's structure and ground state.", "The crystal lies 41 meV per atom above another structure of this formula, one from Alexandria in space group P2_1/m."]}, "run_times": {"this_property": ["Our DFT code, r²SCAN single point with Bader charges (4 atoms, 14×14×14 k-mesh): 17 s on 4 vCPUs (Intel Xeon)."]}}